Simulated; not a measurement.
{"formula": "AcCu2GeSi", "space_group": "I4mm", "property": "relaxed structure and formation energy", "method": {"name": "r²SCAN", "program": "dft", "known_error": "On alloys and other crystals with few anions or none in our tests, it missed measured formation enthalpies by 0.05 eV per atom and volumes by 1.5% on average."}, "notes": ["A learned potential took the relaxation's first steps, and DFT finished it. No distortion of lower symmetry was looked for, except any that an order of spins or orbitals brings, so the crystal may be unstable against one.", "The values with spin–orbit coupling rest on a further run, with no atom moved. All the others leave it out.", "The hull is built from a list of measured and predicted phases of these elements, in the same method. Most of those were relaxed by a learned potential and then loosely by DFT, which in a few left the potential's cell as it was.", "In our tests the cohesive energies of 22 transition metals missed by 0.4 eV per atom on average, and a compound carries its elements' errors in proportion.", "The states at the Fermi level are averaged over about 0.1 eV.", "The formation energy is relative to fcc Ac, fcc Cu, diamond Ge and diamond Si.", "Our list of phases has no other structure of this formula, so none was compared.", "Actinium has no stable isotope, so this crystal is radioactive."], "values": {"formation_energy_eV_per_atom": -0.528, "energy_above_hull_meV_per_atom": 0, "cohesive_energy_eV_per_atom": 4.5, "band_gap_eV": 0.0, "states_at_fermi_level_per_eV_per_atom": 0.29, "unenhanced_sommerfeld_coefficient_mJ_per_K2_per_mol_of_atoms": 0.68, "density_g_per_cm3": 8.1, "volume_Å3_per_atom": 18.65, "magnetic_order": "none", "formation_energy_with_spin_orbit_eV_per_atom": -0.527, "band_gap_with_spin_orbit_eV": 0.0, "states_at_fermi_level_with_spin_orbit_per_eV_per_atom": 0.29, "dimensions_of_bonding": 3, "is_polar": true, "nearest_neighbours_Å": {"Cu–Si": 2.44, "Cu–Ge": 2.52, "Ac–Cu": 3.28}, "neighbours": {"Ac": "8 Cu (4 at 3.28 and 4 at 3.35 Å), 4 Ge at 3.29 Å and 4 Si at 3.31 Å [1 more Si at 3.73 Å]", "Cu": "2 Si at 2.44 Å, 2 Ge at 2.52 Å, 4 Cu at 3.04 Å and 4 Ac (2 at 3.28 and 2 at 3.35 Å)", "Ge": "4 Cu at 2.52 Å, 1 Si at 2.57 Å and 4 Ac at 3.29 Å [1 more Ac at 3.79 Å]", "Si": "4 Cu at 2.44 Å, 1 Ge at 2.57 Å and 4 Ac at 3.31 Å [1 more Ac at 3.73 Å]"}, "lowest_mixture_of_other_formulas": [{"formula": "AcCu2Ge2", "space_group": "I4/mmm", "share_of_atoms": 0.5, "formation_energy_eV_per_atom": -0.538, "structure_is_by_analogy": true}, {"formula": "AcCu2Si2", "space_group": "I4/mmm", "share_of_atoms": 0.5, "formation_energy_eV_per_atom": -0.519, "structure_is_by_analogy": true}], "energy_above_that_mixture_meV_per_atom": 0}, "structure": {"cell": {"a": 4.301, "c": 10.08}, "sites": [["Ac", "2a", 0, 0, 0], ["Cu", "4b", 0, 0.5, 0.2457], ["Ge", "2a", 0, 0, 0.3755], ["Si", "2a", 0, 0, 0.6305]], "relaxed_in": "r²SCAN", "before_relaxation": {"source": "a guess, made by putting other elements into another crystal's structure, and relaxing or resizing it with learned potentials", "space_group": "I4mm", "cell": {"a": 4.275, "c": 10.252}, "sites": [["Ac", "2a", 0, 0, 0], ["Cu", "4b", 0, 0.5, 0.2447], ["Ge", "2a", 0, 0, 0.377], ["Si", "2a", 0, 0, 0.6291]]}}, "notes_on_the_results": {"notes": ["The relaxed crystal is itself among the listed phases, one built by analogy with a form of CeCu₂GeSi.", "No lower state came from starting with parallel spins."]}, "run_times": {"relaxation_and_ground_state": ["The learned potential PET-MAD, first guess at the structure, which DFT may not use (5 atoms): 17 s on 4 vCPUs (Intel Xeon).", "r²SCAN single point, 5 runs (5 atoms): from 14 s (400 k-points, light settings) to 47 s (400 k-points, spin-polarised, light settings) on 4 vCPUs (Intel Xeon), summing to 2.8 min.", "r²SCAN relaxation, 2 runs (5 atoms): 82 s (400 k-points, 6 steps) and 3.3 min (972 k-points, 5 steps) on 4 vCPUs (Intel Xeon).", "r²SCAN single point with band energies (5 atoms, 512 k-points, bands at 199 k-points): 47 s on 4 vCPUs (Intel Xeon).", "r²SCAN single point with density of states (5 atoms, 243 k-points, 1,944-point k-mesh for the density of states): 35 s on 4 vCPUs (Intel Xeon).", "r²SCAN+SOC single point with density of states (5 atoms, 243 k-points, 1,944-point k-mesh for the density of states): 45 s on 16 vCPUs (Intel Xeon).", "Together these used 48 vCPU-minutes."]}}